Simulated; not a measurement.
{"formula": "RbNaGa2Cl8", "space_group": "R-3", "property": "refractive index and optical absorption", "method": {"name": "r²SCAN+rVV10 by independent particles, moved to HSE06's gap, without excitons, local fields, phonons or spin–orbit coupling", "program": "dft", "known_error": "In our tests on 54 crystals with direct gaps over 1.2 eV, it missed the refractive index measured below the gap by 3% on average, while Abbe numbers were about a quarter too high, and absorption near the edge was often only half the measured."}, "notes": ["The onsets rest on HSE06's gap, which is too narrow in such halides, and leave out excitons, which lower a real edge and so take back part of that error. In our tests on five, that gap lay from 1.5 eV under the measured edge of absorption to 0.3 above it.", "The remaining notes are on the crystal's structure and ground state.", "The gap of a halide in r²SCAN+rVV10 is typically 25 to 35% too narrow, by our tests."], "structure": {"cell": {"a": 6.38, "c": 27.126}, "sites": [["Rb", "3a", 0, 0, 0], ["Na", "3b", 0, 0, 0.5], ["Ga", "6c", 0, 0, 0.2516], ["Cl", "6c", 0, 0, 0.332], ["Cl", "18f", -0.0037, 0.3538, 0.44]], "relaxed_in": "r²SCAN+rVV10", "starting_structure": "a calculated one from the Alexandria database"}, "values": {"refractive_index_at_long_wavelengths": 1.68, "electronic_permittivity": 2.81, "refractive_index_at_589_nm": 1.7, "refractive_index_at_589_nm_by_polarisation": {"across c": 1.7, "along c": 1.69}, "birefringence_at_long_wavelengths": 0.009, "birefringence_at_589_nm": 0.01, "abbe_number": 46, "onset_of_direct_absorption_at_1_per_μm_eV": 6.1, "onset_above_band_gap_eV": 0.02, "onset_of_direct_absorption_at_10_per_μm_eV": 6.53, "direct_absorption_at_589_nm_per_μm": 0, "efficiency_of_an_ideal_solar_cell_0.5_μm_thick_by_direct_absorption_percent": 0.0}, "ground_state": {"method": "r²SCAN+rVV10", "program": "dft", "energy_above_hull_meV_per_atom": 0, "magnetic_order": "none"}, "notes_on_the_results": {"notes": ["Every transition is moved up by 0.88 eV, which makes the least direct gap 6.08 eV, as in HSE06. That is also its band gap.", "The transition across r²SCAN+rVV10's least direct gap, at Γ, is allowed: its Kane energy 2|p|²/m is 3.03 eV, as a mean over polarisations (4.5 across c and 0.00 along c). That is summed over the 2 transitions within about 0.03 eV of the lowest. Another strong transition lies only 0.11 eV higher, and isn't counted.", "Some polarisation reaches 1 per μm at 6.09 eV, and at 6.19 eV all of them do, a spread of 0.10 eV. By axis, it is first reached at 6.09 eV across c and 6.19 eV along c.", "Up to 13 eV, the mean ε₂, smoothed by 0.1 eV, has peaks of 1.8 at 7.5 eV, 5.5 at 9.4 eV and 4.1 at 11.7 eV."]}, "run_times": {"this_property": ["HSE06 single point with band energies (12 atoms, 25 k-points, bands at 5 k-points): 17 s on 16 vCPUs (AMD EPYC).", "r²SCAN+rVV10 single point with independent-particle optics (12 atoms, 49 k-points, 108 bands, k·p interpolation between the k-points): 31 s on 4 vCPUs (AMD EPYC).", "r²SCAN+rVV10 single point with independent-particle optics (12 atoms, 49 k-points, 1 k-point for the optics, 33 empty bands): 22 s on 4 vCPUs (AMD EPYC).", "Together these used 8.1 vCPU-minutes."]}}